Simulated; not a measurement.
{"formula": "MgAl2C2", "space_group": "P-3m1", "property": "point defect", "of": {"defect": "V on Mg's site"}, "method": {"name": "r²SCAN supercell at one k-point, searched from several starting structures in PBEsol, corrected for its size, and set against HSE06's band edges", "program": "VASP 6.6.1, with our DFT code for the band edges and the permittivity, and pydefect 0.10.1 for the correction", "known_error": "Twenty-nine levels of Ti to Cu, nearly all in tetrahedral semiconductors, were 0.2 eV from measured ones on average, but both in gaps of over 3.5 eV were 0.8 too high; formation energies were 0.5 eV off for Schottky and Frenkel pairs, nearly all in halides, and a like calculation of neutral oxygen vacancies was 0.8 eV off."}, "notes": ["Charges from +3 to −3 were calculated, in a supercell of 90 atoms whose images lie 10.1 Å apart. There, at one mean-value k-point, away from Γ, VASP relaxed 39 defect structures with PBEsol, and then, with r²SCAN, the best at each charge that the defect held. A relaxation stops, often at its first step in the second functional, once it is predicted to gain under 4 meV more in the first or 8 meV in the second, and that gain is counted. One that runs out of steps may have up to 50 meV left. The size correction (after Kumagai and Oba) uses a static permittivity of 15 to 30 by axis.", "Aligned by the mean electrostatic potential, HSE06's valence-band top lies 0.42 eV below r²SCAN's, and its conduction-band bottom 0.04 eV below r²SCAN's, whose gap is 2.12 eV with the supercell's settings. Unless it is said below, a deep level stays put while those edges move, so its depth changes by that edge's shift.", "The remaining notes are on the crystal's structure and ground state.", "The gap in r²SCAN is typically 20 to 30% too narrow, by our tests."], "caution": "Some of these results are doubtful; see the notes after them.", "values": {"host_band_gap_eV": 2.49, "stable_charges": [2, 1, 0], "transition_levels": [{"charges": "+2/+1", "above_valence_band_eV": 0.12, "below_conduction_band_eV": 2.38}, {"charges": "+1/0", "above_valence_band_eV": 0.65, "below_conduction_band_eV": 1.84}], "formation_energy_with_fermi_level_at_valence_band_top_eV": {"+3": 0.72, "+2": 0.57, "+1": 0.68, "0": 1.33, "-1": 4.07, "-2": 7.1}, "formation_energy_with_fermi_level_in_mid_gap_eV": 1.33, "growth_for_these_energies": {"favours_the_defect": "most", "chemical_potentials_from_elements_at_0_K_eV": {"V": -1.0, "Mg": -0.05}, "in_equilibrium_with": ["solid Al₄C₃ from the Materials Project", "solid V₆C₅ from the Materials Project", "solid V₁₂Al₃C₈ from the Materials Project"]}, "unpaired_electrons": {"+2": 1, "+1": 2, "0": 3}, "capture_of_a_carrier": {"charge_before": 1, "captures": "electron", "zero_phonon_line_eV": 1.84, "relaxation_energy_eV": 0.35, "mean_phonon_energy_meV": 73, "huang_rhys_factor": 4.8, "classical_barrier_to_nonradiative_capture_eV": 1.58, "emission_peak_if_radiative_eV": 1.49, "emission_width_at_300_K_eV": 0.4}}, "structure": {"cell": {"a": 3.373, "c": 5.785}, "sites": [["Mg", "1a", 0, 0, 0], ["Al", "2d", "1/3", "2/3", 0.3506], ["C", "2d", "1/3", "2/3", 0.7296]], "relaxed_in": "r²SCAN", "starting_structure": "a measured one from the Crystallography Open Database"}, "ground_state": {"method": "r²SCAN", "program": "our DFT code", "energy_above_hull_meV_per_atom": 0, "magnetic_order": "none"}, "notes_on_the_results": {"notes": ["No negative state was found to be stable in the gap (though the crossing (0/−1) lies only 0.24 eV inside the conduction band).", "At a charge of +2, with one unpaired electron and 82% of the atoms' spin on one V, it has 5 C at 1.99 to 2.46 Å and 6 Al at 2.68 to 2.98 Å, where Mg had 6 C at 2.50 Å and 6 Al at 2.81 Å (of which 1 C is now 2.78 Å away), and lies 0.3 Å off the site. At a charge of +1, with two unpaired electrons and 92% of the atoms' spin on one V, it has 6 C at 2.41 to 2.48 Å and 6 Al at 2.81 Å, where Mg had 6 C at 2.50 Å and 6 Al at 2.81 Å. At a charge of 0, with three unpaired electrons and 96% of the atoms' spin on one V, it has 6 C at 2.49 Å and 6 Al at 2.80 Å, where Mg had 6 C at 2.50 Å and 6 Al at 2.81 Å.", "At a charge of +1 the defect can capture an electron from the conduction-band bottom, which frees 1.84 eV. The atoms then move, by 0.8 amu^½ Å in mass-weighted distance, and give 0.35 eV to phonons, so the emission peaks at 1.49 eV. Of that relaxation, 0.16 eV is the correction for the cell's size, mostly for the ions' polarisation beyond it. The motion and its forces are only those within the cell. By the forces that set off that motion, the phonons' mean energy is 73 meV, and so the Huang–Rhys factor is 4.8. That makes the band 0.38 eV wide at half its height in the cold, and 0.40 eV at 300 K. The two states' parabolas cross 1.6 eV up, which is the classical barrier to capture without light. Any error in HSE06's gap passes into these energies. Stiff modes rule the phonons' mean energy, so the Huang–Rhys factor is a lower bound. This isn't the light of a transition within V's own d or f shells, which wasn't calculated. In our tests in GaN, this method's emission peaks were 0.15 to 0.9 eV too low.", "Where V has a partly filled d or f shell, its levels are less sure, since r²SCAN misplaces such a shell. That near the valence-band top, and at so high a charge, (+2/+1) may not lie in the gap at all, given the error of the correction for the cell's size.", "With the Fermi level at the valence-band top, the formation energy is 10.68 eV at a charge of −3. By these runs that charge is never stable, and in a larger cell the defect may not keep it.", "At a charge of +3, where it isn't stable, the last carriers may be the band's own, which only so small a cell holds near the defect. The level (+2/+1) lies inside r²SCAN's own valence band, and would leave the gap if it moved with that edge to HSE06's. Only the nearest neighbours are listed, so longer bonds may be left out. HSE06 often makes so wide a gap too narrow, by a few tenths of an eV or, in the widest, by over 2 eV, so levels may lie further from one edge or both than is given, and one just inside the true gap may be missed. The edges' error also passes into the formation energies of charged states, and of those with a shallow or localised carrier."]}, "run_times": {"this_property": ["Our DFT code, r²SCAN single point (5 atoms, 196 k-points): 5 s on 4 vCPUs (AMD EPYC).", "Our DFT code, HSE06 single point with band energies (5 atoms, 196 k-points, bands at 3 k-points): 16 s on 16 vCPUs (AMD EPYC).", "Our DFT code, r²SCAN single point with band energies (5 atoms, 375 k-points, bands at 4 k-points): 3 s on 4 vCPUs (Intel Xeon 6975P-C).", "Our DFT code, r²SCAN DFPT Γ-point phonons, permittivity and Born charges with their ground state (5 atoms, 196 k-points, further k-points of its own for the field's response): 10 s on 4 vCPUs (AMD EPYC 9R45).", "pydefect, finite-size charge corrections, 44 runs: 1 to 4 s each on 4 vCPUs (AMD EPYC), summing to 2.0 min.", "Its runs, timed or not, include those on the perfect crystal, and any on an element, but not those behind its hull of competing phases."]}}